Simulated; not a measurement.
{"formula": "Zr3Fe2Si3", "space_group": "Cmcm", "property": "relaxed structure and formation energy", "method": {"name": "r²SCAN", "program": "dft", "known_error": "On magnetic metals in our tests, it missed measured formation enthalpies by 0.08 eV per atom and volumes by 2% on average."}, "notes": ["A learned potential took the relaxation's first steps, and DFT finished it. No distortion of lower symmetry was looked for, except any that an order of spins or orbitals brings, so the crystal may be unstable against one.", "The hull is built from a list of measured and predicted phases of these elements, in the same method. Most of those were relaxed by a learned potential and then loosely by DFT, which in a few left the potential's cell as it was.", "In our tests the cohesive energies of 22 transition metals missed by 0.4 eV per atom on average, and a compound carries its elements' errors in proportion.", "The states at the Fermi level are averaged over about 0.1 eV.", "A label such as Zr1 counts that element's sites, in the structure's order.", "The formation energy is relative to ω-Zr (lower in r²SCAN than its usual form), ferromagnetic bcc Fe and diamond Si.", "Our list of phases has no other structure of this formula, so none was compared.", "r²SCAN puts the magnetic metals Cr, Fe and Co too low in energy beside many of their compounds, so one that has been made can seem unstable, most of all where that element is among its competing phases. In our tests, the formation energies of CoSb, Co₂P, Zr₂Co, HfCo₂, FeGe, FeSi and Cr₃Si lay about 0.1 to 0.2 eV per atom above measured ones, but those of Pt's alloys with Cr or Fe (CrPt₃, FePt, FePt₃ and Fe₃Pt) lay about as far below.", "r²SCAN can give a metal moments that are too large, or that the real one lacks, and can choose the wrong order."], "caution": "Some of these results are doubtful; see the notes after them.", "values": {"formation_energy_eV_per_atom": -0.747, "energy_above_hull_meV_per_atom": 27, "cohesive_energy_eV_per_atom": 5.8, "band_gap_eV": 0.0, "states_at_fermi_level_per_eV_per_atom": 0.41, "unenhanced_sommerfeld_coefficient_mJ_per_K2_per_mol_of_atoms": 0.97, "density_g_per_cm3": 6.1, "volume_Å3_per_atom": 15.99, "magnetic_order": "antiferromagnetic", "kind_of_order_is_decided_in_this_method": false, "net_moment_μB_per_formula_unit": 0.0, "dimensions_of_bonding": 3, "is_polar": false, "nearest_neighbours_Å": {"Fe–Si": 2.3, "Zr–Si": 2.75}, "neighbours": {"Zr1": "5 Si (2 at 2.75, 2 at 2.80 and 1 at 3.04 Å), 4 Fe at 3.05 Å and 6 Zr (4 at 3.37 and 2 at 3.43 Å)", "Zr2": "6 Si (2 at 2.76, 2 at 2.84 and 2 at 2.87 Å), 4 Fe (2 at 2.82, 1 at 3.01 and 1 at 3.08 Å) and 5 Zr (2 at 3.37, 2 at 3.43 and 1 at 3.53 Å) [1 more Si at 3.32 Å]", "Fe": "4 Si (2 at 2.30, 1 at 2.37 and 1 at 2.46 Å), 6 Zr at 2.82 to 3.08 Å and 2 Fe at 2.97 Å", "Si1": "2 Fe at 2.46 Å (126° apart) and 7 Zr (4 at 2.76, 2 at 2.80 and 1 at 3.04 Å)", "Si2": "3 Fe (2 at 2.30 and 1 at 2.37 Å), 1 Si at 2.49 Å and 5 Zr (1 at 2.75, 2 at 2.84 and 2 at 2.87 Å)"}, "lowest_mixture_of_other_formulas": [{"formula": "ZrFeSi", "space_group": "Pnma", "share_of_atoms": 0.75, "formation_energy_eV_per_atom": -0.705, "structure_is_from": "the Materials Project"}, {"formula": "ZrSi", "space_group": "Cmcm", "share_of_atoms": 0.25, "formation_energy_eV_per_atom": -0.98, "structure_is_from": "the Materials Project"}], "energy_above_that_mixture_meV_per_atom": 27}, "structure": {"cell": {"a": 3.831, "b": 10.148, "c": 13.157}, "sites": [["Zr", "4c", 0, 0.1327, 0.25], ["Zr", "8f", 0, 0.4226, 0.1157], ["Fe", "8f", 0, 0.2766, 0.5836], ["Si", "4c", 0, 0.8335, 0.25], ["Si", "8f", 0, 0.1098, 0.042]], "relaxed_in": "r²SCAN", "before_relaxation": {"source": "a calculated one from the Materials Project", "space_group": "Cmcm", "cell": {"a": 3.862, "b": 10.093, "c": 12.977}, "sites": [["Zr", "4c", 0, 0.1361, 0.25], ["Zr", "8f", 0, 0.4234, 0.1137], ["Fe", "8f", 0, 0.2802, 0.5808], ["Si", "4c", 0, 0.8333, 0.25], ["Si", "8f", 0, 0.1139, 0.0413]]}}, "notes_on_the_results": {"notes": ["The relaxed crystal is itself among the listed phases, one from the Materials Project, and the Materials Project or the COD lists a sample in its space group.", "The magnetic order is undecided, since the lowest states are too close to rank with confidence.", "In its magnetic order, a distortion shifts atoms by up to 0.02 Å, which is averaged out in the structure that is given."]}, "run_times": {"relaxation_and_ground_state": ["r²SCAN single point, 8 runs (16 atoms): from 24 s (225 k-points, light settings) to 7.3 min (384 k-points, spin-polarised) on 4 vCPUs, summing to 19 min.", "r²SCAN single point, 6 runs (spin-polarised): from 7 s to 12 s (both of those: 32 atoms, 96 k-points, light settings) on one H100 GPU, summing to 53 s.", "r²SCAN single point, 13 runs (spin-polarised): from 14 s (16 atoms, 192 k-points, light settings) to 2.6 min (32 atoms, 192 k-points) on 16 vCPUs, summing to 11 min.", "r²SCAN relaxation, 3 runs: from 41 s (16 atoms, 180 k-points, 8 steps) to 6.1 min (32 atoms, 90 k-points, spin-polarised, 8 steps) on 16 vCPUs, summing to 12 min.", "r²SCAN single point with band energies (32 atoms, 192 k-points, bands at 162 k-points, spin-polarised): 5.1 min on 16 vCPUs (Intel Xeon).", "Together these used 8.8 vCPU-hours and 53 s of an H100."]}}